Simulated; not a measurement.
{"material": "amorphous B₀.₇In₀.₃O₁.₅ on GaN", "family": "amorphous insulators on GaN and silicon carbide", "design": {"channel": "GaN", "host": "B", "guest": "In", "share": 0.3, "nitrogen": 0}, "what": "one cell of amorphous B₀.₇In₀.₃O₁.₅", "formula": "In15B35O75", "method": "Quenched from the melt with the learned potential PET-MAD, which also gave the vibrations, and relaxed with its cell in r²SCAN (our DFT code). The gap with vibrations is from one snapshot, so its difference from the gap at rest is noisy. A gap is at Γ. It passes over one filled level for every 20 anions, and up to as many empty ones that are spread over fewer than ten atoms. The optical permittivity is from r²SCAN in VASP.", "check_against_measurements": {"summary": "Barriers for holes were compared with 18 photoemission values from three groups, mostly of simple oxides on GaN. A change of insulator within one group's values was 0.63 eV off, against 1.03 eV for predicting no change, but among the metal oxides alone it was hardly better than predicting no change. Barriers for electrons failed the same check (1.6 eV off, no better than no change), and oxynitrides, the interface's own dipole and the other properties are unchecked.", "properties": {"barrier for holes": {"bar": "missed, with an error in a change of 0.63 eV, where 0.5 was allowed and predicting no change gives 1.03", "least_change_taken_as_resolved": "0.65 eV"}}, "failed": {"barrier for electrons": "an error in a change of 1.63 eV, against a bar of 0.50 and 1.60 for predicting no change"}}, "known_limit": "Against 12 measured cases on GaN and SiC, ten of this method's conduction edges were within about 0.8 eV, as often high as low. MgO's was about 3 eV too low, and that of an oxide of Al and Ti 1.5 eV too high. So a change in the barrier for electrons between insulators was no better than predicting none.", "caveats": ["By our own rule, a cell is partly crystallised if its cations' strongest Bragg peak is over half a perfect crystal's. Glassy ones have 0.15 to 0.4 of it, and some lie between.", "The hybrid's gaps of these glasses can miss those of real films by about 2 eV either way. Silica's is 9.9 eV against a measured 8.9 (Afanas'ev and Stesmans, 2000), and MgO's barriers on GaN are 2.3 eV for holes and 0.1 for electrons, against a measured 1.2 and 2.8 (Supardan and colleagues, 2019)."], "quench_ps": 14.4, "partly_crystallised": false, "density_g_cm3": 3.358, "optical_permittivity_zz": 2.603, "gap_ev": {"r2scan": 3.292, "hse06": 4.457, "dielectric_dependent_pbe0": 6.576, "dielectric_dependent_pbe0_with_vibrations": 6.124}, "cations": {"B": {"anions_around": 3.086, "median_bond_angstrom": 1.379}, "In": {"anions_around": 5.067, "median_bond_angstrom": 2.12}}, "largest_force_left_ev_angstrom": 0.04, "structure_from_learned_potential": {"lattice_angstrom": [[11.8, 0.0, 0.0], [0.0, 11.8, 0.0], [0.0, 0.0, 11.8]], "sites_fractional": [["O", 0.2082, 0.9784, 0.2905], ["O", 0.0797, 0.3966, 0.1813], ["In", 0.1196, 0.9694, 0.9199], ["O", 0.4018, 0.3591, 0.8647], ["B", 0.2732, 0.8904, 0.3198], ["O", 0.9215, 0.8213, 0.0888], ["O", 0.8971, 0.6922, 0.9491], ["B", 0.3295, 0.2746, 0.8243], ["B", 0.6028, 0.0067, 0.442], ["O", 0.6131, 0.3869, 0.7637], ["O", 0.233, 0.8351, 0.6239], ["O", 0.2639, 0.3478, 0.6201], ["In", 0.4948, 0.4329, 0.6209], ["B", 0.6876, 0.2969, 0.7384], ["O", 0.9596, 0.5793, 0.3582], ["B", 0.3134, 0.2017, 0.1434], ["O", 0.0096, 0.1154, 0.9771], ["In", 0.9361, 0.371, 0.7596], ["O", 0.8637, 0.0152, 0.0788], ["B", 0.5058, 0.6787, 0.5828], ["O", 0.8945, 0.3696, 0.4022], ["O", 0.6287, 0.7385, 0.0475], ["O", 0.396, 0.2415, 0.2168], ["B", 0.9015, 0.1034, 0.0168], ["O", 0.4409, 0.7944, 0.08], ["O", 0.7557, 0.3718, 0.9634], ["B", 0.4841, 0.4432, 0.1474], ["O", 0.2151, 0.0109, 0.5364], ["O", 0.9541, 0.3335, 0.9409], ["O", 0.5022, 0.7895, 0.6298], ["O", 0.8989, 0.9228, 0.2538], ["B", 0.0845, 0.5653, 0.5904], ["B", 0.8827, 0.6012, 0.6573], ["O", 0.511, 0.5953, 0.6593], ["O", 0.2382, 0.8325, 0.9024], ["O", 0.1145, 0.6749, 0.6009], ["B", 0.881, 0.6364, 0.8522], ["B", 0.9348, 0.8011, 0.9723], ["O", 0.4016, 0.982, 0.7725], ["O", 0.3927, 0.4706, 0.211], ["B", 0.2483, 0.4178, 0.5203], ["O", 0.7159, 0.5604, 0.0159], ["In", 0.8117, 0.5366, 0.4383], ["In", 0.9737, 0.0732, 0.3181], ["O", 0.0969, 0.1142, 0.1985], ["O", 0.1537, 0.9445, 0.0956], ["B", 0.1557, 0.6649, 0.243], ["O", 0.5021, 0.7541, 0.8908], ["In", 0.2311, 0.4726, 0.1327], ["O", 0.5162, 0.2391, 0.3748], ["B", 0.5506, 0.2097, 0.4834], ["O", 0.8963, 0.6752, 0.747], ["B", 0.1807, 0.3211, 0.6994], ["B", 0.5248, 0.7626, 0.9997], ["O", 0.2549, 0.2823, 0.0804], ["O", 0.0239, 0.0088, 0.4679], ["O", 0.8466, 0.521, 0.8642], ["O", 0.5825, 0.0999, 0.5083], ["O", 0.2134, 0.062, 0.8104], ["O", 0.9789, 0.5304, 0.6337], ["O", 0.2819, 0.8507, 0.4299], ["B", 0.2127, 0.7205, 0.6451], ["B", 0.7727, 0.4899, 0.951], ["O", 0.5575, 0.2847, 0.568], ["O", 0.4748, 0.4303, 0.0276], ["O", 0.5223, 0.1795, 0.0208], ["B", 0.3789, 0.4351, 0.955], ["In", 0.5738, 0.0397, 0.7948], ["O", 0.6565, 0.5054, 0.357], ["O", 0.2034, 0.5764, 0.3101], ["O", 0.7427, 0.3412, 0.2697], ["In", 0.6294, 0.7086, 0.3311], ["In", 0.2569, 0.8021, 0.0692], ["O", 0.632, 0.0204, 0.331], ["B", 0.4507, 0.7911, 0.2055], ["B", 0.5611, 0.0721, 0.0388], ["B", 0.8441, 0.3069, 0.317], ["O", 0.2185, 0.2982, 0.8078], ["O", 0.5896, 0.9, 0.4859], ["O", 0.5569, 0.0356, 0.1499], ["O", 0.792, 0.3118, 0.6938], ["In", 0.0613, 0.4394, 0.3561], ["O", 0.2881, 0.4958, 0.9692], ["O", 0.754, 0.6679, 0.1849], ["B", 0.3242, 0.0671, 0.7939], ["B", 0.1883, 0.031, 0.1776], ["O", 0.1323, 0.1743, 0.4543], ["B", 0.2262, 0.2313, 0.4213], ["In", 0.9131, 0.7356, 0.2835], ["O", 0.5899, 0.4249, 0.1839], ["O", 0.5971, 0.9993, 0.9587], ["O", 0.6567, 0.196, 0.7936], ["In", 0.3798, 0.5813, 0.3609], ["O", 0.9775, 0.872, 0.8979], ["O", 0.1439, 0.4888, 0.5278], ["O", 0.1882, 0.6514, 0.1292], ["O", 0.6351, 0.9346, 0.6782], ["O", 0.5046, 0.6651, 0.4668], ["O", 0.0707, 0.3192, 0.6741], ["O", 0.3544, 0.4737, 0.4994], ["O", 0.4749, 0.6781, 0.2451], ["B", 0.8489, 0.2967, 0.9707], ["B", 0.1234, 0.0605, 0.487], ["B", 0.5776, 0.9724, 0.2397], ["O", 0.3259, 0.1809, 0.3964], ["B", 0.5772, 0.8777, 0.6012], ["O", 0.5423, 0.8607, 0.2524], ["O", 0.8943, 0.2158, 0.269], ["O", 0.2888, 0.0902, 0.1359], ["O", 0.3346, 0.8305, 0.2377], ["O", 0.3809, 0.1745, 0.8002], ["O", 0.7829, 0.7193, 0.404], ["O", 0.2145, 0.3491, 0.4129], ["B", 0.2401, 0.8985, 0.5277], ["B", 0.7031, 0.6589, 0.083], ["O", 0.2842, 0.6669, 0.7128], ["O", 0.0899, 0.7496, 0.2757], ["B", 0.4132, 0.2203, 0.3278], ["In", 0.5768, 0.3038, 0.9229], ["B", 0.6626, 0.424, 0.2749], ["B", 0.898, 0.9232, 0.1385], ["In", 0.3714, 0.7999, 0.7888], ["In", 0.0782, 0.2482, 0.0821], ["O", 0.823, 0.1909, 0.0056], ["O", 0.7876, 0.581, 0.6041]]}, "structure_after_r2scan": {"lattice_angstrom": [[11.414, -0.04, 0.134], [-0.04, 11.895, -0.147], [0.134, -0.147, 12.027]], "sites_fractional": [["O", 0.2243, 0.9723, 0.2969], ["O", 0.0706, 0.4035, 0.1941], ["In", 0.1231, 0.9759, 0.9366], ["O", 0.3943, 0.3432, 0.8747], ["B", 0.2783, 0.8785, 0.3222], ["O", 0.9162, 0.839, 0.0807], ["O", 0.8749, 0.7165, 0.9392], ["B", 0.3263, 0.2655, 0.8168], ["B", 0.5984, 0.0094, 0.4362], ["O", 0.5967, 0.3804, 0.7577], ["O", 0.2305, 0.8356, 0.6206], ["O", 0.2752, 0.3635, 0.6173], ["In", 0.4838, 0.4339, 0.6202], ["B", 0.6716, 0.2945, 0.7187], ["O", 0.9506, 0.5838, 0.3551], ["B", 0.3211, 0.1995, 0.1532], ["O", 0.0143, 0.1316, 0.0038], ["In", 0.9203, 0.3524, 0.7076], ["O", 0.8555, 0.0323, 0.0916], ["B", 0.5125, 0.6803, 0.5829], ["O", 0.892, 0.374, 0.4076], ["O", 0.6383, 0.7209, 0.0405], ["O", 0.4127, 0.2404, 0.2173], ["B", 0.8966, 0.1169, 0.0264], ["O", 0.4439, 0.7792, 0.0799], ["O", 0.7477, 0.3776, 0.9637], ["B", 0.4877, 0.4343, 0.1447], ["O", 0.2226, 0.0067, 0.5322], ["O", 0.9276, 0.3173, 0.8729], ["O", 0.5203, 0.7907, 0.6308], ["O", 0.8885, 0.9258, 0.2531], ["B", 0.0803, 0.5669, 0.5973], ["B", 0.8678, 0.597, 0.6587], ["O", 0.5075, 0.5969, 0.6551], ["O", 0.2376, 0.8315, 0.9112], ["O", 0.1068, 0.6753, 0.6166], ["B", 0.8572, 0.648, 0.8508], ["B", 0.9225, 0.8207, 0.9648], ["O", 0.4118, 0.9765, 0.7794], ["O", 0.3962, 0.4723, 0.2082], ["B", 0.2517, 0.4234, 0.5156], ["O", 0.7455, 0.5533, 0.0594], ["In", 0.7957, 0.5431, 0.4349], ["In", 0.9659, 0.0677, 0.3295], ["O", 0.1035, 0.1011, 0.2212], ["O", 0.1605, 0.9423, 0.1051], ["B", 0.1558, 0.6651, 0.2478], ["O", 0.5116, 0.7508, 0.8918], ["In", 0.2277, 0.4715, 0.1384], ["O", 0.5274, 0.2427, 0.3776], ["B", 0.5452, 0.2089, 0.4856], ["O", 0.8783, 0.6744, 0.7439], ["B", 0.1845, 0.3199, 0.6849], ["B", 0.5327, 0.7506, 0.9995], ["O", 0.2519, 0.2781, 0.1038], ["O", 0.0254, 0.0007, 0.4686], ["O", 0.8186, 0.5378, 0.8695], ["O", 0.5722, 0.0977, 0.5054], ["O", 0.2169, 0.0553, 0.8188], ["O", 0.9703, 0.5264, 0.6352], ["O", 0.2865, 0.8409, 0.4299], ["B", 0.2101, 0.7254, 0.6505], ["B", 0.7705, 0.4959, 0.9651], ["O", 0.5383, 0.2784, 0.5737], ["O", 0.4751, 0.4217, 0.0272], ["O", 0.5212, 0.1643, 0.0038], ["B", 0.3733, 0.4227, 0.9604], ["In", 0.5901, 0.0358, 0.7954], ["O", 0.6461, 0.4921, 0.352], ["O", 0.2066, 0.5798, 0.3114], ["O", 0.7525, 0.3355, 0.2645], ["In", 0.6281, 0.7473, 0.3471], ["In", 0.2524, 0.7937, 0.0719], ["O", 0.6287, 0.0256, 0.3272], ["B", 0.4538, 0.7846, 0.2018], ["B", 0.5748, 0.0664, 0.0297], ["B", 0.8524, 0.3111, 0.3187], ["O", 0.2162, 0.2905, 0.7895], ["O", 0.5931, 0.901, 0.4773], ["O", 0.5772, 0.0395, 0.1412], ["O", 0.7647, 0.3106, 0.6481], ["In", 0.0605, 0.4512, 0.3653], ["O", 0.2807, 0.4848, 0.9753], ["O", 0.7553, 0.6991, 0.1989], ["B", 0.3305, 0.0614, 0.7955], ["B", 0.1988, 0.0245, 0.19], ["O", 0.1342, 0.1682, 0.4585], ["B", 0.226, 0.2315, 0.4233], ["In", 0.9121, 0.7434, 0.2915], ["O", 0.5935, 0.4056, 0.1786], ["O", 0.6221, 0.9935, 0.9531], ["O", 0.6631, 0.1985, 0.7862], ["In", 0.3949, 0.5799, 0.3563], ["O", 0.9723, 0.8922, 0.8955], ["O", 0.1461, 0.4979, 0.5286], ["O", 0.1796, 0.6465, 0.1336], ["O", 0.6484, 0.9473, 0.6619], ["O", 0.5112, 0.6691, 0.4688], ["O", 0.0767, 0.3102, 0.6468], ["O", 0.3605, 0.4756, 0.4868], ["O", 0.4914, 0.6818, 0.2487], ["B", 0.838, 0.2954, 0.9404], ["B", 0.128, 0.0549, 0.4863], ["B", 0.5808, 0.9793, 0.2314], ["O", 0.3302, 0.1871, 0.392], ["B", 0.5884, 0.881, 0.5946], ["O", 0.5391, 0.8701, 0.2439], ["O", 0.9184, 0.2228, 0.2737], ["O", 0.2992, 0.0878, 0.1467], ["O", 0.3323, 0.8125, 0.2378], ["O", 0.3846, 0.1691, 0.7883], ["O", 0.7827, 0.7282, 0.4188], ["O", 0.2086, 0.3479, 0.4194], ["B", 0.2434, 0.8937, 0.5258], ["B", 0.7154, 0.6616, 0.0992], ["O", 0.284, 0.6758, 0.7168], ["O", 0.0934, 0.7539, 0.2832], ["B", 0.424, 0.2245, 0.327], ["In", 0.5772, 0.2981, 0.919], ["B", 0.6632, 0.4125, 0.2706], ["B", 0.8889, 0.9345, 0.1389], ["In", 0.3769, 0.7998, 0.7981], ["In", 0.0702, 0.2407, 0.1337], ["O", 0.8174, 0.1986, 0.9986], ["O", 0.7736, 0.5733, 0.6021]]}, "run_times": ["r²SCAN and HSE06 on the channel's crystal in our DFT code (4 atoms): 11 s on 16 vCPUs (Intel Xeon).", "melt, quench and vibrations of the glass with PET-MAD, 6 runs (125 atoms): 3,829 to 4,090 s each on 4 vCPUs (AMD EPYC).", "r²SCAN relaxation of the glass in our DFT code, 6 runs (125 atoms): 178 to 746 s each on 16 vCPUs (AMD EPYC).", "levels of the glass in our DFT code, once with HSE06 and twice with dielectric-dependent PBE0, 6 runs (125 atoms): 218 to 425 s each on 16 vCPUs (AMD EPYC, Intel Xeon).", "melt and quench of the insulator on the channel with PET-MAD, 10 runs (312 atoms): 775 to 1,679 s each on 16 vCPUs (AMD EPYC, Intel Xeon).", "r²SCAN relaxation of the stack in our DFT code, 10 runs (402 atoms): 440 to 1,027 s each on 16 vCPUs (AMD EPYC, Intel Xeon)."]}